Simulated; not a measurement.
{"formula": "CrFeGe2", "space_group": "P2_1", "property": "plasma frequency and Fermi velocity", "method": {"name": "r²SCAN", "program": "The DFT code and BoltzTraP2 26.3.1", "known_error": "In our tests on 28 metals, its plasma frequencies missed the measured ones by 13% in the median and were mostly too high, most of all in the magnets Fe and FeSn, at 1.7 and 2.6 times the measured."}, "notes": ["BoltzTraP2 interpolated the bands from 510 irreducible k-points. The sums over the Fermi surface are at 300 K, without spin–orbit coupling. The plasma frequency is Drude's, unscreened. All electrons are taken to have one mean free path λ, which isn't calculated. Correlations that make electrons heavier are left out.", "These are the figures of the magnetic order that is given, and can change much with that order.", "The remaining notes are on the crystal's structure and ground state.", "r²SCAN puts the magnetic metals Cr, Fe and Co too low in energy beside many of their compounds, so one that has been made can seem unstable, most of all where that element is among its competing phases.", "r²SCAN can give a metal moments that are too large, or that the real one lacks, and can choose the wrong order."], "values": {"plasma_frequency_eV": 2.11, "rms_fermi_velocity_1e5_m_per_s": 2.92, "resistivity_times_mean_free_path_1e-16_ohm_m2": 34.6, "lowest_plasma_frequency_eV": 1.88, "highest_plasma_frequency_eV": 2.29, "resistivity_times_mean_free_path_along_best_axis_1e-16_ohm_m2": 30.2, "resistivity_times_mean_free_path_along_worst_axis_1e-16_ohm_m2": 39.2, "spin_polarisation_of_current_percent": -87}, "structure": {"cell": {"a": 4.727, "b": 4.8, "c": 4.746, "beta": 91.26}, "sites": [["Cr", "2a", 0.1485, 0, 0.1198], ["Fe", "2a", 0.3662, 0.7252, 0.618], ["Ge", "2a", 0.1573, 0.2038, 0.5969], ["Ge", "2a", 0.3399, 0.5184, 0.0953]], "relaxed_in": "r²SCAN", "starting_structure": "a calculated one from the Materials Project"}, "ground_state": {"method": "r²SCAN", "program": "dft", "energy_above_hull_meV_per_atom": 93, "magnetic_order": "ferromagnetic"}, "notes_on_the_results": {"notes": ["The plasma frequency is 2.29 eV along b, 2.14 at 13° from [101] and 1.88 at 13° from [10−1], with a root mean square of 2.11.", "The resistivity times λ is 30.2 × 10⁻¹⁶ Ω m² along b, 35.6 at 3° from [101] and 39.2 at 3° from [10−1], with a harmonic mean of 34.6.", "The mean plasma frequency is 0.54 eV for the majority spin and 2.04 eV for the minority spin, which add in squares. In these sums the two spins have 0.04 and 0.22 states per eV and atom, with root-mean-square velocities of 1.83 and 3.09 × 10⁵ m/s. With one relaxation time, the current's spin polarisation is 87%, in favour of the minority spin."]}, "run_times": {"this_property": ["r²SCAN single point with band energies, 3 runs (8 atoms, 864 k-points, spin-polarised): from 44 s (bands at 320 k-points) to 53 s (bands at 200 k-points) on 16 vCPUs (AMD EPYC), summing to 2.5 min.", "BoltzTraP2, band interpolation and Boltzmann transport, 2 runs (8 atoms, 10 bands): 4 s (200 irreducible k-points) and 4 s (510 irreducible k-points) on 4 vCPUs (AMD EPYC).", "Together these used 40 vCPU-minutes."]}}